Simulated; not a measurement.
{"formula": "Rb3K(SeO3)2", "space_group": "P-3m1", "property": "refractive index and optical absorption", "method": {"name": "r²SCAN by independent particles, moved to HSE06's gap, without excitons, local fields, phonons or spin–orbit coupling", "program": "dft", "known_error": "In our tests on 54 crystals with direct gaps over 1.2 eV, it missed the refractive index measured below the gap by 3% on average, while Abbe numbers were about a quarter too high, and absorption near the edge was often only half the measured."}, "notes": ["The remaining notes are on the crystal's structure and ground state.", "The gap in r²SCAN is typically 20 to 30% too narrow, by our tests."], "values": {"refractive_index_at_long_wavelengths": 1.64, "electronic_permittivity": 2.69, "refractive_index_at_589_nm": 1.66, "refractive_index_at_589_nm_by_polarisation": {"across c": 1.69, "along c": 1.6}, "birefringence_at_long_wavelengths": 0.087, "birefringence_at_589_nm": 0.093, "abbe_number": 42, "onset_of_direct_absorption_at_1_per_μm_eV": 5.86, "onset_above_band_gap_eV": 0.21, "onset_of_direct_absorption_at_10_per_μm_eV": 5.9, "direct_absorption_at_589_nm_per_μm": 0, "efficiency_of_an_ideal_solar_cell_0.5_μm_thick_by_direct_absorption_percent": 0.0}, "structure": {"cell": {"a": 6.249, "c": 7.385}, "sites": [["Rb", "1a", 0, 0, 0], ["Rb", "2d", "1/3", "2/3", 0.3508], ["K", "1b", 0, 0, 0.5], ["Se", "2d", "1/3", "2/3", 0.8201], ["O", "6i", 0.1918, 0.8082, 0.7222]], "relaxed_in": "r²SCAN", "starting_structure": "a calculated one from the Open Quantum Materials Database"}, "ground_state": {"method": "r²SCAN", "program": "dft", "energy_above_hull_meV_per_atom": 0, "magnetic_order": "none"}, "notes_on_the_results": {"notes": ["Every transition is moved up by 0.94 eV, which makes the least direct gap 5.86 eV, as in HSE06. The band gap in HSE06 is 5.65 eV, and without phonons nothing is absorbed between the two.", "The transition across r²SCAN's least direct gap, at K, is weak: its Kane energy 2|p|²/m is 0.82 eV, as a mean over polarisations (1.2 across c and 0.00 along c). That is summed over the 2 transitions within about 0.03 eV of the lowest. The first transition at that point whose mean Kane energy is 1 eV or more lies 0.82 eV higher. But absorption is strong just above that gap, so the transition across the least direct gap doesn't describe the edge.", "The polarisations' onsets lie close together: their spread, from where one reaches 1 per μm to where all do, is 0.02 eV.", "Up to 13 eV, the mean ε₂, smoothed by 0.1 eV, has 5 peaks, of which the lowest in energy and the most prominent are 2.0 at 6.3 eV, 2.7 at 7.8 eV, 4.1 at 10.6 eV and 2.6 at 12.3 eV.", "The onsets share the error of HSE06's gap. In our tests on crystals other than halides to which it gave 4 to 6 eV, HSE06 missed 14 measured band gaps by 0.4 eV on average, nearly always too narrow, and 28 edges of absorption by as much, either way."]}, "run_times": {"this_property": ["HSE06 single point with band energies (12 atoms, 18 k-points, bands at 2 k-points): 13 s on 16 vCPUs (Intel Xeon).", "r²SCAN single point with independent-particle optics (12 atoms, 100 k-points, 100 bands, k·p interpolation between the k-points): 39 s on 4 vCPUs (Intel Xeon).", "r²SCAN single point with independent-particle optics (12 atoms, 100 k-points, 1 k-point for the optics, 29 empty bands): 15 s on 4 vCPUs (Intel Xeon).", "Together these used 7.1 vCPU-minutes."]}}